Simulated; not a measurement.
{"formula": "ZrIr3", "space_group": "Pm-3m", "property": "surface energy and work function", "of": {"face": "(1 0 0)", "terminations": ["ZrIr, with 2 Ir at 1.98 Å beneath it as cut", "2 Ir, with ZrIr at 1.98 Å beneath it as cut"]}, "method": {"name": "r²SCAN on a slab", "program": "dft", "known_error": "In our r²SCAN tests, work functions were 0.2 eV too low on average and up to 0.7 (37 faces of 16 crystals), and five elements' mean surface energies within 21% of measurement; compounds' are untested."}, "notes": ["The surface stress is rough: in our test on one face of a metal, it went from 0.8 to 1.9 N/m with the mesh and the thickness.", "The cut breaks 25.6 Ir–Ir (2.80 Å) and 25.6 Zr–Ir (2.80 Å) bonds per nm², for the two new faces together.", "The slab's two sides differ, so its energy and stress are their means, and any pair of numbers is in the order of the terminations.", "The slab is bare and stoichiometric. A learned potential (PET-OMat) chose its cut and starting positions, from which r²SCAN relaxed it, with its middle held. A reconstruction may have been missed, and no other thickness was tried.", "The values leave out spin–orbit coupling."], "structure": {"cell": {"a": 3.955}, "sites": [["Zr", "1a", 0, 0, 0], ["Ir", "3c", 0, 0.5, 0.5]], "relaxed_in": "r²SCAN", "starting_structure": "a measured one from the Crystallography Open Database", "slab": {"atoms": 16, "thickness_A": 15.8, "surface_cell": {"a": 3.96, "b": 3.96, "gamma": 90.0}}}, "values": {"mean_surface_energy_J_per_m2": 3.09, "work_function_eV": [4.69, 5.04], "mean_tensile_surface_stress_averaged_over_directions_N_per_m": 2.8, "outer_atoms_move_out_from_slab_middle_A": [{"Zr": -0.04, "Ir": -0.09}, {"Ir": -0.09}]}, "ground_state": {"method": "r²SCAN", "program": "dft", "energy_above_hull_meV_per_atom": 0, "magnetic_order": "none"}, "notes_on_the_results": {"notes": ["Another cut of this face gives 3.0 J/m²."]}, "run_times": {"this_property": ["The learned potential PET-OMat, first guess at the structure, which DFT may not use (4 atoms): 9 s on 4 vCPUs (AMD EPYC).", "The learned potential PET-OMat, screening and relaxations of candidate slabs, 3 runs (at most 112 atoms): from 24 s (1 face) to 61 s (8 faces) on 16 vCPUs (AMD EPYC), summing to 1.9 min.", "r²SCAN relaxation in a fixed cell, 5 runs (cell with vacuum): from 16 s (28 atoms, 49 k-points, 5 steps) to 72 s (48 atoms, 35 k-points, 5 steps) on 16 vCPUs (AMD EPYC), summing to 3.2 min.", "r²SCAN single point, 4 runs (cell with vacuum): from 20 s (28 atoms, 100 k-points) to 72 s (48 atoms, 70 k-points) on 16 vCPUs (AMD EPYC), summing to 2.9 min.", "r²SCAN single point, 6 runs: from 10 s (4 atoms, 3,332 k-points) to 60 s (8 atoms, 1,680 k-points) on 4 vCPUs (AMD EPYC), summing to 3.0 min.", "Together these used 2.3 vCPU-hours.", "These runs were for 5 cuts of its faces together."]}}